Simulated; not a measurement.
{"formula": "C22H30CuN4O14S2", "space_group": "P-1", "property": "Bader charges", "method": {"name": "r²SCAN+rVV10, with Bader's analysis of the density", "program": "our DFT code", "known_error": "In our tests on over 100 crystals, our DFT code's and VASP's mean charges of an element differed by 0.01 e in the median, and by about 0.3 e at most, in perchlorates, where our DFT code's match a calculation with all the electrons."}, "notes": ["Sites are numbered by element in the order of the structure's list, and are given only where an element's atoms differ by 0.05 e or more.", "A Bader charge is not an oxidation state: in a salt it's usually smaller, and in an alloy it also counts how the atoms share the space.", "Our own script averages the atoms' charges, and gives any maximum of the density on a bond between two like atoms of a non-metal or metalloid to those atoms.", "The remaining notes are on the crystal's structure and ground state.", "r²SCAN binds monovalent Cu in oxides too weakly against divalent Cu and the metal, by about 0.1 eV for each Cu atom in our test against measurement. So it makes Cu₂O unstable against CuO and Cu, though the real one is stable.", "Without a U, the gap in r²SCAN+rVV10 of a compound with moments on an open d shell can be several times too narrow.", "r²SCAN+rVV10 can choose the wrong magnetic order, or give one to a crystal that really has none."], "caution": "The crystal's structure or ground state is in some doubt; see the notes after the results.", "structure": {"cell": {"a": 7.467, "b": 9.966, "c": 10.589, "alpha": 108.26, "beta": 109.55, "gamma": 101.4}, "sites": [["N", "2i", 0.1672, 0.2164, 0.0751], ["N", "2i", 0.2618, 0.9653, 0.074], ["H", "2i", -0.0054, 0.2299, 0.8839], ["H", "2i", 0.002, 0.6822, 0.3146], ["H", "2i", 0.0377, 0.6479, 0.6206], ["H", "2i", 0.1395, 0.5379, 0.6739], ["H", "2i", 0.1536, 0.3284, 0.6178], ["H", "2i", 0.174, 0.5005, 0.9696], ["H", "2i", 0.1651, 0.7797, 0.8801], ["H", "2i", 0.2585, 0.8924, 0.3841], ["H", "2i", 0.2742, 0.1465, 0.7726], ["H", "2i", 0.306, 0.9127, 0.6242], ["H", "2i", 0.3245, 0.6762, 0.6018], ["H", "2i", 0.3334, 0.7668, 0.4128], ["H", "2i", 0.4456, 0.6409, 0.2289], ["H", "2i", 0.4575, 0.6984, 0.9684], ["H", "2i", 0.5385, 0.4981, 0.38], ["Cu", "1a", 0, 0, 0], ["C", "2i", 0.1177, 0.2931, 0.9924], ["C", "2i", 0.2171, 0.445, 0.0421], ["C", "2i", 0.2835, 0.8431, 0.9903], ["C", "2i", 0.3213, 0.2881, 0.2097], ["C", "2i", 0.3685, 0.5211, 0.1841], ["C", "2i", 0.3889, 0.1988, 0.2988], ["C", "2i", 0.4037, 0.1145, 0.8177], ["C", "2i", 0.4093, 0.0541, 0.209], ["C", "2i", 0.4211, 0.4417, 0.2691], ["C", "2i", 0.4217, 0.984, 0.7336], ["C", "2i", 0.4486, 0.7992, 0.0403], ["O", "2i", 0.0152, 0.0468, 0.2378], ["O", "2i", 0.1325, 0.3795, 0.7035], ["O", "2i", 0.1664, 0.6334, 0.6617], ["O", "2i", 0.1788, 0.2942, 0.4434], ["O", "2i", 0.233, 0.7846, 0.3393], ["O", "2i", 0.2857, 0.0853, 0.4694], ["O", "2i", 0.4358, 0.7129, 0.5738], ["S", "2i", 0.1982, 0.1503, 0.3684]], "relaxed_in": "r²SCAN+rVV10", "starting_structure": "a measured one from the Crystallography Open Database"}, "values": {"mean_charges_e": {"N": -1.33, "H": 0.35, "Cu": 1.16, "C": 0.23, "O": -1.31, "S": 3.38}, "charges_of_unlike_sites_e": {"H1": 0.13, "H2": 0.63, "H3": 0.63, "H4": 0.64, "H5": 0.61, "H6": 0.1, "H7": 0.12, "H8": 0.62, "H9": 0.11, "H10": 0.1, "H11": 0.65, "H12": 0.62, "H13": 0.1, "H14": 0.09, "H15": 0.14, "C1": 0.5, "C2": -0.01, "C3": 0.52, "C4": 0.51, "C5": -0.01, "C6": 0.53, "C7": 0.0, "C8": 0.51, "C9": 0.01, "C10": 0.03, "C11": -0.01, "O1": -1.4, "O2": -1.26, "O3": -1.27, "O4": -1.4, "O5": -1.25, "O6": -1.39, "O7": -1.21}, "mean_basin_volumes_Å3": {"N": 11.9, "H": 3.9, "Cu": 9.3, "C": 9.9, "O": 17.6, "S": 5.0}}, "ground_state": {"method": "r²SCAN+rVV10", "program": "our DFT code", "energy_above_hull_meV_per_atom": 190, "magnetic_order": "ferromagnetic", "kind_of_order_is_decided_in_this_method": false}, "notes_on_the_results": {"notes": ["The basins leave out 2% of the cell, where the density is under 0.001 electrons per bohr³.", "The remaining notes are on the crystal's structure and ground state.", "The magnetic order is undecided, since the lowest states are too close to rank with confidence. The spins lie 7.5 Å or more apart and hardly couple, so they would be paramagnetic at all but the lowest temperatures."]}, "run_times": {"this_property": ["Our DFT code, r²SCAN+rVV10 single point with Bader charges (73 atoms, 72 k-points, spin-polarised): 91 s on 16 vCPUs (AMD EPYC)."]}}